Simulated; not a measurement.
{"formula": "Ge", "space_group": "Fd-3m", "property": "lattice thermal conductivity", "of": {"temperature_K": 300}, "method": {"name": "the phonons' Boltzmann equation with three-phonon, four-phonon and isotope scattering, and wave-like tunnelling between branches, on forces from r²SCAN", "program": "The DFT code, phono3py 4.13 and FourPhonon 1.3, with our own scripts for the force constants", "known_error": "In our test of r²SCAN near 300 K on 44 crystals that are bonded in three dimensions, it lay typically 13% above single crystals' measured values and 50% above polycrystals', and one in ten was off by a factor of 2."}, "notes": ["The conductivity is a mean over directions, for the perfect lattice as it is at 0 K, whether or not that survives to this temperature.", "The force constants were fitted to the forces in 72 randomly displaced supercells.", "The strongest bonds set the cubic forces' share, which says little of a loosely held atom.", "The carriers' medians are weighted by the heat that each mode carries, and that of the free path needn't be the product of the other two. These medians follow whichever modes still carry the heat, so more scattering can raise them.", "Branches are counted from the lowest at each wavevector.", "The phonons' mesh has 9,261 wavevectors, and a listed mode's share of the heat is that of all its equivalent wavevectors together. The modes nearest Γ also stand for the longer waves that the mesh misses, so their shares, and those of the lowest frequencies, depend on the mesh.", "The grains' walls are taken to scatter every phonon.", "Wavevectors q are in the reciprocal axes of the conventional cell."], "caution": "The crystal's structure or ground state is in some doubt; see the notes after the results.", "structure": {"origin_choice": 2, "cell": {"a": 5.673}, "sites": [["Ge", "8a", 0.125, 0.125, 0.125]], "relaxed_in": "r²SCAN", "starting_structure": "a measured one from the Crystallography Open Database"}, "values": {"conductivity_W_per_m_K": 62, "isotopically_pure_conductivity_W_per_m_K": 71, "conductivity_in_100_nm_grains_W_per_m_K": 20, "lattice_thermal_diffusivity_mm2_per_s": 37, "isochoric_heat_capacity_MJ_per_m3_K": 1.68, "heat_carriers": {"median_free_path_nm": 290, "median_speed_km_per_s": 2.8, "median_lifetime_ps": 99, "percent_of_heat_capacity_that_carries_half_the_heat": 1.2}, "frequency_below_which_heat_is_carried_cm-1": {"50%": 55, "90%": 139}, "percent_of_heat_by_frequency_cm-1": {"0 to 25": 16, "25 to 50": 30, "50 to 75": 19, "75 to 100": 14, "100 to 125": 8, "125 to 150": 4, "150 to 175": 2, "175 to 200": 1, "200 to 225": 1, "over 225": 4}, "percent_of_heat_by_branch": {"1": 33, "2": 31, "3": 32, "4": 4, "5": 0, "6": 0}, "modes_that_carry_the_most_heat": [{"branch": 3, "at": "q = (2/21, 0, 0)", "equivalent_wavevectors": 6, "frequency_cm-1": 27, "speed_km_per_s": 4.9, "lifetime_ps": 1600, "percent_of_heat": 6.1}, {"branch": 1, "at": "q = (2/21, 2/21, 0)", "equivalent_wavevectors": 12, "frequency_cm-1": 21, "speed_km_per_s": 2.6, "lifetime_ps": 2500, "percent_of_heat": 4.6}, {"branch": 2, "at": "q = (1/21, 1/21, 1/21)", "equivalent_wavevectors": 8, "frequency_cm-1": 14, "speed_km_per_s": 2.8, "lifetime_ps": 2400, "percent_of_heat": 4.5}, {"branch": 1, "at": "q = (1/21, 1/21, 1/21)", "equivalent_wavevectors": 8, "frequency_cm-1": 14, "speed_km_per_s": 2.8, "lifetime_ps": 2400, "percent_of_heat": 4.5}, {"branch": 3, "at": "q = (1/21, 1/21, 1/21)", "equivalent_wavevectors": 8, "frequency_cm-1": 26, "speed_km_per_s": 5.4, "lifetime_ps": 630, "percent_of_heat": 4.2}, {"branch": 1, "at": "q = (1/7, 1/21, 1/21)", "equivalent_wavevectors": 24, "frequency_cm-1": 28, "speed_km_per_s": 3.1, "lifetime_ps": 450, "percent_of_heat": 2.2}, {"branch": 1, "at": "q = (1/7, 1/7, 1/21)", "equivalent_wavevectors": 24, "frequency_cm-1": 32, "speed_km_per_s": 2.4, "lifetime_ps": 770, "percent_of_heat": 2.0}, {"branch": 3, "at": "q = (1/7, 1/21, 1/21)", "equivalent_wavevectors": 24, "frequency_cm-1": 48, "speed_km_per_s": 5.1, "lifetime_ps": 160, "percent_of_heat": 1.9}], "heat_capacity_weighted_anharmonic_linewidth_percent_of_frequency": 0.42, "cubic_forces_at_classical_thermal_displacements_percent_of_harmonic": 15, "four_phonon_percent_of_heat_carrying_phonons_scattering": 9, "tunnelling_percent_of_conductivity": 0}, "measured": ["The measured thermal conductivity of the lattice is 59.8 W/(m K), at 300 K (quoted by Gibin et al., Physics of the Solid State, 2023).", "Defects scatter too, so a real sample's value tends to lie below a perfect crystal's.", "Measured: thermal conductivity 0.6 W/(cm K) (diamond).", "Measured: thermal conductivity 59.9 W/(m K) (near room temperature).", "Measured: thermal conductivity 60 W/(m K) (bulk)."], "ground_state": {"method": "r²SCAN", "program": "dft", "energy_above_hull_meV_per_atom": 0, "magnetic_order": "none"}, "notes_on_the_results": {"notes": ["The conductivity would be 11% higher without four-phonon scattering, and 4% lower in the relaxation-time approximation.", "Our own correction for the longest sound waves, which phono3py's mesh samples poorly, gives 11% of the conductivity.", "A separate calculation of its harmonic spectrum, by frozen waves, found no imaginary mode at its own wavevectors.", "The remaining notes are on the crystal's structure and ground state.", "In r²SCAN, a gap as narrow as this crystal's is often half the real one, or less."]}, "run_times": {"this_property": ["Drawing of randomly displaced supercells: 1 s on 4 vCPUs (AMD EPYC).", "r²SCAN single point, 64 runs: from 8 s (16 atoms, 12 k-points) to 77 s (26 atoms, 18 k-points) on 4 vCPUs (AMD EPYC), summing to 31 min.", "r²SCAN single point, 12 runs: from 9 s (32 atoms, 12 k-points) to 36 s (30 atoms, 32 k-points) on 16 vCPUs, summing to 3.3 min.", "phono3py and FourPhonon, phonon Boltzmann transport with three-phonon scattering and randomly sampled four-phonon processes, after a fit of force constants to given forces (2 atoms, 9,261 three-phonon q-points): 85 s on 16 vCPUs (AMD EPYC).", "Together these used 3.3 vCPU-hours."]}}